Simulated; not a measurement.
{"formula": "VNiSb", "space_group": "P4/nmm", "property": "magnetic ground state among collinear orders", "method": {"name": "r²SCAN", "program": "dft", "known_error": "On metals of V to Ni other than oxides and halides in our tests, it told rightly whether a magnet has a net moment or is an antiferromagnet in 82 of 96, made strong magnets' net moments 14% too large on average, and gave moments to 13 of 22 that have no magnetic order. Its competing phases and elements may have used any of our builds. Put on one zero, their energies agreed within 0.13 meV per atom in nine of ten, but about one magnetic run in fifty ended in another state."}, "notes": ["The moments are spins alone, and a site's is that within a sphere whose radius is about 0.4 of its atom's shortest bond.", "The values with spin–orbit coupling rest on a further run, with no atom moved and the spins started along c. All the others leave it out.", "Plain r²SCAN's moments in the antiferromagnetic metals that we tested were about right where the measured ones are large, but 1 to 2 μB too high where those are about 2 μB or less. Plain r²SCAN also gives moments, small or large, to many metals that have no magnetic order."], "caution": "Some of these results are doubtful; see the notes after them.", "values": {"magnetic_order": "antiferromagnetic", "kind_of_order_is_decided_in_this_method": true, "net_moment_μB_per_formula_unit": 0.0, "site_moments_μB": {"V": [1.43, -1.43]}, "with_spin_orbit": {"sizes_of_spin_moments_μB": {"V": 1.4}}, "without_it_on_the_same_k_points": {"sizes_of_spin_moments_μB": {"V": 1.4}}, "list_of_orders": [{"order": "the ground state's order (spins opposed in all of the V–V pairs at 2.66 Å and all at 6.51 Å)", "energy_meV_per_magnetic_atom": -121}, {"order": "spins opposed in all of the V–V pairs at 2.66 Å and none at 6.51 Å", "energy_meV_per_magnetic_atom": -109}, {"order": "spins opposed in half of the V–V pairs at 2.66 Å and none at 6.51 Å (1.0 μB on V)", "energy_meV_per_magnetic_atom": -43}, {"order": "parallel spins (0.3 μB on V and 0.1 μB on Ni)", "energy_meV_per_magnetic_atom": 0}]}, "structure": {"origin_choice": 2, "cell": {"a": 3.774, "c": 6.558}, "sites": [["V", "2a", 0.75, 0.25, 0], ["Ni", "2c", 0.25, 0.25, 0.2831], ["Sb", "2c", 0.25, 0.25, 0.6797]], "relaxed_in": "r²SCAN", "starting_structure": "a calculated one from the Alexandria database"}, "ground_state": {"method": "r²SCAN", "program": "dft", "energy_above_hull_meV_per_atom": 6}, "notes_on_the_results": {"notes": ["By their coarse meshes of k-points, the list's energies can be several meV off.", "Spins are opposed in all of the V–V pairs at 2.67 Å and in none at 3.77 Å.", "This is the lowest state found from ten collinear starts. The list's distances and energies, per V, are from rougher runs with fewer k-points, on the structure relaxed from parallel spins. With the two compared states relaxed and with the full k-points, this state lies 131 meV per V below parallel spins. The list leaves out further states, from −34 up."]}}